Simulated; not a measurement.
{"formula": "CaAl4O7", "space_group": "C2/c", "property": "point defect", "of": {"defect": "Cl on O's site", "site": ["O", "8f", 0.1185, 0.2549, 0.6489]}, "method": {"name": "HSE06 supercell at one k-point, with the atoms held where r²SCAN left them after a search in PBEsol, and corrected for its size", "program": "VASP 6.6.1, with our DFT code for the band gap and the permittivities, and pydefect 0.10.1 for the correction", "known_error": "Twenty donors' levels were 0.13 eV from measured ones on average, but the eight deeper than 0.1 eV were 0.3 off and the worst 1.2."}, "notes": ["The remaining notes are on the crystal's structure and ground state.", "The gap in r²SCAN is typically 20 to 30% too narrow, by our tests."], "caution": "Some of these results are doubtful; see the notes after them.", "structure": {"cell": {"a": 12.855, "b": 8.876, "c": 5.449, "beta": 106.51}, "sites": [["Ca", "4e", 0, 0.1937, 0.25], ["Al", "8f", 0.1204, 0.4405, 0.7442], ["Al", "8f", 0.1632, 0.0861, 0.8038], ["O", "4e", 0, 0.4681, 0.25], ["O", "8f", 0.1152, 0.0532, 0.0689], ["O", "8f", 0.1185, 0.2549, 0.6489], ["O", "8f", 0.1929, 0.4436, 0.0808]], "relaxed_in": "r²SCAN", "starting_structure": "a measured one from the Crystallography Open Database"}, "values": {"host_band_gap_eV": 5.83, "stable_charges": null, "transition_levels": [{"charges": "+1/-1", "above_valence_band_eV": null, "below_conduction_band_eV": null}]}, "ground_state": {"method": "r²SCAN", "program": "our DFT code", "energy_above_hull_meV_per_atom": 3, "magnetic_order": "none"}, "notes_on_the_results": {"notes": ["Charges from +1 to −1 were calculated, in a supercell of 96 atoms whose images lie 10.4 Å apart. There, at one mean-value k-point, away from Γ, VASP relaxed twelve defect structures with PBEsol, and then, with r²SCAN, the best at each charge that the defect held. A relaxation stops, often at its first step in the second functional, once it is predicted to gain under 4 meV more in the first or 8 meV in the second, and that gain is counted. One that runs out of steps may have up to 50 meV left. The size correction (after Kumagai and Oba) uses a static permittivity of 6.2 to 13.5 by axis. Of three sites it is on the one that is lowest at a charge of +1, by 0.07 and 0.18 eV in PBEsol. Its other charges were started only there, and on another site its levels may differ. Of the four sites that O has, only three were calculated.", "VASP then ran HSE06 on three of the defect's structures and on the perfect cell, with the atoms held. Those are the states that were stable in r²SCAN or might become so, and the hybrid hasn't tested any other charge. The valence-band top is the perfect cell's highest level, moved by r²SCAN's step from its k-point to the true top, and the gap of 5.8 eV is HSE06's by our DFT code.", "As the Fermi level rises through the gap, the defect's charge seems to go from +1 to −1. (+1/−1) isn't settled: at a charge of 0, the study in r²SCAN, with self-interaction taken out, traps its electron, and the hybrid binds it less than that study does, and by under 0.6 eV if at all, on a structure from that study. Whatever that state's energy, the charges +1 and −1 cross 4.74 eV above the valence-band top and 1.09 eV below the conduction-band bottom, so the donor level is at least that deep. The charge of −1 may not be stable at all, since the state at a charge of 0 may lie lower.", "Counting from the valence-band top, the study from r²SCAN's energies, in the same gap, has (+1/0) at 4.55 eV; (0/−1) unsettled at 4.92 eV. That study's energy at a charge of 0 isn't plain r²SCAN's, whose self-interaction tends to spread a carrier. The trapped electron's energy is taken from its orbital, as calculated in the same structure without that carrier. Not all of that study's levels are settled.", "At a charge of +1, it has 2 Al at 2.24 Å and 1 Ca at 2.75 Å, where O had 2 Al at 1.73 Å and 1 Ca at 2.34 Å, and lies 0.7 Å off the site. At a charge of −1, it has 8 Al at 2.60 to 3.41 Å, 7 O at 2.73 to 3.03 Å and 2 Ca at 2.91 to 3.42 Å, where O had 2 Al at 1.73 Å, 1 Ca at 2.34 Å and 3 O at 2.77 to 3.02 Å, and lies 2.1 Å off the site.", "With self-interaction taken out, the study in r²SCAN traps an electron 1.28 eV from the conduction-band bottom, at a charge of 0. Methods can differ by half an eV or more on such a carrier, even on one structure.", "These further numbers aren't settled. A state at a charge of 0 isn't counted, since a carrier is bound less than in r²SCAN with its self-interaction taken out. If it is counted, then by HSE06's own states, at +1, 0 and −1, the metastable (+1/0) lies 0.60 eV below the conduction-band bottom.", "At a charge of −1 it has moved so far that it is really an interstitial beside a vacancy. Only the nearest neighbours are listed, so longer bonds may be left out.", "HSE06 often makes so wide a gap too narrow, by a few tenths of an eV or, in the widest, by over 2 eV, so levels may lie further from one edge or both than is given, and one just inside the true gap may be missed."]}, "run_times": {"this_property": ["Our DFT code, r²SCAN single point (24 atoms, 36 k-points): 13 s on 4 vCPUs (AMD EPYC).", "Our DFT code, HSE06 single point (24 atoms, 30 k-points): 58 s on 16 vCPUs (AMD EPYC).", "Our DFT code, r²SCAN single point with band energies (24 atoms, 60 k-points, bands at 4 k-points): 16 s on 4 vCPUs (AMD EPYC).", "Our DFT code, r²SCAN DFPT Γ-point phonons, permittivity and Born charges with their ground state (24 atoms, 36 k-points, further k-points of its own for the field's response): 36 s on 16 vCPUs (AMD EPYC).", "pydefect, finite-size charge corrections, 17 runs: 2 to 4 s each on 4 vCPUs (AMD EPYC), summing to 48 s.", "Its runs, timed or not, include those on the perfect crystal, and the semilocal search for the defect's structures."]}}